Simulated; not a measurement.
{"formula": "Cs2KTiF6", "space_group": "Immm", "property": "magnetic ordering temperature, exchange couplings and magnons", "method": {"name": "r²SCAN+U (U = 1.4 eV on Ti) fit to collinear orders' energies, with a classical Monte Carlo", "program": "The DFT code and UppASD 6.0.2", "known_error": "On oxides and fluorides with a U it was mostly too low, and came within a quarter of the measured ordering temperature for 7 of 9 in our first test but only 1 of 11 in a second, where it gave 0.1 to 2 times the measured one, and it was far too high for a ferromagnetic iodide."}, "notes": ["These values belong to the calculated collinear order, which may well not be the real one, and another order would have others.", "The couplings are from the energies of collinear orders, with the relaxed crystal held. 16 runs were made, in cells of up to 40 atoms. The k-meshes have 12 to 30 points.", "The remaining notes are on the crystal's structure and ground state.", "In our tests on five chlorides and bromides, the gap in r²SCAN with a U was up to 1.5 eV too narrow. We have tested no fluoride, whose gap may be several eV too narrow.", "r²SCAN+U can choose the wrong magnetic order, or give one to a crystal that really has none.", "A U can give moments to a compound with one d electron that really has none, as it does the metal SrVO₃, and VO₂, whose ions really pair.", "With a U, an order of the d orbitals can distort a crystal far more than it really does."], "caution": "The crystal's structure or ground state is in some doubt; see the notes after the results.", "structure": {"cell": {"a": 6.371, "b": 6.472, "c": 9.158}, "sites": [["Cs", "4i", 0, 0, 0.2513], ["K", "2b", 0, 0.5, 0.5], ["Ti", "2d", 0.5, 0, 0.5], ["F", "4j", 0.5, 0, 0.2803], ["F", "8n", 0.2142, 0.2798, 0]], "relaxed_in": "r²SCAN+U (U = 1.4 eV on Ti)", "starting_structure": "a measured one from the Crystallography Open Database"}, "values": {"curie_temperature_K": null}, "ground_state": {"method": "r²SCAN+U", "program": "dft", "energy_above_hull_meV_per_atom": 0, "magnetic_order": "ferromagnetic", "kind_of_order_is_decided_in_this_method": false}, "notes_on_the_results": {"notes": ["They are fitted to E = −Σ J e·e over pairs of unit vectors, so a positive J favours parallel spins. There are 5 couplings, out to 9.2 Å, which take in those of longer bonds. The fit misses the energies by 0.00 meV per spin, where those energies span 0.02 meV per spin. The spins are Ti 1.0 μB, by the orders' net moments.", "No coupling reaches 0.01 meV, so its spins are as good as free, and there are no values.", "The remaining notes are on the crystal's structure and ground state.", "The crystal's relaxation began in space group Fm-3m with 10 atoms in the primitive cell, and didn't keep that symmetry.", "The magnetic order is undecided, since the lowest states are too close to rank with confidence."]}, "run_times": {"this_property": ["r²SCAN+U single point, 8 runs (20 atoms, spin-polarised): from 19 s to 27 s (both of those: 30 k-points) on 4 vCPUs (AMD EPYC), summing to 3.1 min.", "r²SCAN+U single point, 8 runs (40 atoms, spin-polarised): from 10 s (12 k-points) to 24 s (16 k-points) on 16 vCPUs (AMD EPYC), summing to 2.0 min.", "Together these used 45 vCPU-minutes."]}}